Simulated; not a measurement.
{"material": "HfO2 with Tb on 12.5% of the cation sites and compensating vacancies on 3.12% of the O sites, stress-free", "wanted": "its permittivity, stiffness and piezoelectric constants", "series": ["HfO2 with 4 X on cation sites and 2 anion vacancies, in a cell of 32 formula units, stress-free: the element X changes", "Fluorite oxides with 4 Tb on cation sites and 2 anion vacancies, in a cell of 32 formula units, stress-free: the host changes", "HfO2 with 2n Tb on cation sites and n anion vacancies, in a cell of 32 formula units, stress-free: the number n changes"], "method": "Plane-wave PAW DFT in our DFT code, at 0 K, in a neutral periodic cell of 32 formula units, Hf28Tb4O62, with a smooth cutoff centred at 570 eV (510 in HSE06). Structures were searched with the learned potential PET-MAD, and relaxed on the forces of r²SCAN+rVV10. The cations are in one fixed quasi-random arrangement. Vacancies and guest anions are on the lowest sites that a search of each stress-free phase found. The search for the tetragonal phase leans against forms in which Hf and Zr lose their eighth bond, so such a form can lie lower. The cell's edges are relaxed and its angles held, but for the monoclinic one. The 4f shell of Tb is held in the core. Values in r²SCAN, PBEsol, LDA and HSE06 are each relaxed again in that functional, on its own lattice. Gaps are between the last filled and the first empty level on four k-points that include Γ, after a search for lower electronic states. Optical permittivities and Born charges are by perturbation theory, on k-points that our DFT code refines. The ions' harmonic response, the stiffness and the Berry phases are by finite differences on the k-point (¼, ¼, ¼), and in HSE06 on those four points.", "definitions": "Permittivities are relative and at fixed strain, stiffnesses are at fixed field, and piezoelectric constants are the proper ones. All are those of one domain, with no part from moving walls, hopping defects or a change of phase. Axes 1, 2 and 3 are x, y and z, which lie along or near each cell's a, b and c. In the polar phase a is the long axis, and c points along the polarisation as counted from the fluorite structure. The tetragonal phase has a cell like the fluorite's, and its fourfold axis is that of its largest shift, which is usually a. d33f is along c, with the plane across it clamped. A mean is a third of the trace. The effective polar frequency is that at which one vibration with all the Born charges' strength would give the ions' part of the permittivity. The shifts are means along axis 3, for a field or a strain along it, and linearity is tested only there. Coordinations are Hoppe's effective ones.", "known_errors": ["Mean errors of r²SCAN+rVV10 against measurements at room temperature, with marks that were set beforehand: monoclinic and polar fluorites' static permittivity, 17% on 4 values (mark 25%); bulk yttria-stabilised zirconia's static permittivity, 21% on 4 values (mark 20%) and 44% on 1 change with doping, which misses; doped tetragonal and cubic films' static permittivity, 41% on 6 values (mark 25%), which misses; yttria-stabilised zirconia's optical permittivity, 9% on 1 value (mark 10%).", "For HfO2 and its alloys alone, the sizes were off by these amounts: static permittivity −31 to +145% (8 values).", "For ZrO2 and its alloys alone, the sizes were off by these amounts: static permittivity −11 to +27% (6 values); optical permittivity +9% (1 value).", "Laboratories differ by up to about half on these permittivities. Stiffnesses, piezoelectric constants, strained films and uncompensated vacancies weren't checked against measurements.", "Against denser k-meshes, in one or two doped cells, the semilocal permittivities, stiffnesses and e33 moved by 0.2% at most, and the shears' e by under 2%, but the one k-point splits tetragonal HfO2's two equal principal values by up to 6%.", "In 16 polar cells VASP, along our DFT code's patterns of shifts, differed on average by 2.9% in the ions' part of ε33, 3.7% in e33 and 0.6% in C33.", "In 3 doped hafnias, the standard deviation between two or three quasi-random arrangements was 0 to 2% in the monoclinic phase's mean static permittivity, 1 to 5% in the polar one's, 18 to 39% in the tetragonal one's and 7 to 43% in e33.", "In 5 doped zirconias, the standard deviation between two or three quasi-random arrangements was 0 to 1% in the monoclinic phase's mean static permittivity, 1 to 10% in the polar one's, 2 to 7% in the tetragonal one's and 3 to 32% in e33."], "doubts": ["Some of these results are doubtful; see the notes after them."], "phases": {"polar orthorhombic (Pca2₁)": {"mean_static_permittivity": {"r²SCAN+rVV10": 22.1, "r²SCAN": 22.4, "PBEsol": 23.6, "LDA": 22.6, "HSE06": 21.8}, "static_permittivity_11_22_33": {"r²SCAN+rVV10": [19.3, 22.2, 24.7], "r²SCAN": [19.6, 23.0, 24.6], "PBEsol": [20.5, 24.0, 26.3], "LDA": [19.8, 23.1, 25.0], "HSE06": [18.9, 22.1, 24.3]}, "mean_optical_permittivity": {"r²SCAN+rVV10": 4.61, "r²SCAN": 4.59, "PBEsol": 5.0, "LDA": 5.02, "HSE06": 4.31}, "e33_C_per_m2": {"r²SCAN+rVV10": -0.78, "r²SCAN": -0.74, "PBEsol": -0.68, "LDA": -0.85, "HSE06": -0.69}, "e31_C_per_m2": {"r²SCAN+rVV10": -0.16, "r²SCAN": -0.68, "PBEsol": -0.03, "LDA": 0.17, "HSE06": -0.62}, "e32_C_per_m2": {"r²SCAN+rVV10": -1.09, "r²SCAN": -1.08, "PBEsol": -1.0, "LDA": -0.99, "HSE06": -1.01}, "e15_C_per_m2": {"r²SCAN+rVV10": 0.24, "r²SCAN": 0.07, "PBEsol": 0.26, "LDA": 0.32, "HSE06": 0.07}, "e24_C_per_m2": {"r²SCAN+rVV10": 0.66, "r²SCAN": 0.63, "PBEsol": 0.69, "LDA": 0.79, "HSE06": 0.57}, "d33_pm_per_V": {"r²SCAN+rVV10": -1.3, "r²SCAN": -0.9, "PBEsol": -1.2, "LDA": -1.9, "HSE06": -0.8}, "d31_pm_per_V": {"r²SCAN+rVV10": 2.3, "r²SCAN": -0.3, "PBEsol": 3.0, "LDA": 3.0, "HSE06": -0.2}, "d32_pm_per_V": {"r²SCAN+rVV10": -3.3, "r²SCAN": -2.4, "PBEsol": -3.5, "LDA": -3.1, "HSE06": -2.2}, "d15_pm_per_V": {"r²SCAN+rVV10": 4.7, "r²SCAN": 1.4, "PBEsol": 5.6, "LDA": 5.4, "HSE06": 1.5}, "d24_pm_per_V": {"r²SCAN+rVV10": 8.3, "r²SCAN": 8.0, "PBEsol": 9.5, "LDA": 10.5, "HSE06": 7.2}, "d33f_pm_per_V": {"r²SCAN+rVV10": -1.77, "r²SCAN": -1.79, "PBEsol": -1.49, "LDA": -1.99, "HSE06": -1.6}, "C11_C22_C33_GPa": {"r²SCAN+rVV10": [342, 383, 386], "r²SCAN": [332, 379, 384], "PBEsol": [324, 367, 370], "LDA": [358, 392, 393], "HSE06": [321, 384, 387]}, "C23_C13_C12_GPa": {"r²SCAN+rVV10": [134, 116, 150], "r²SCAN": [131, 109, 140], "PBEsol": [130, 113, 143], "LDA": [141, 132, 160], "HSE06": [130, 102, 134]}, "C44_C55_C66_GPa": {"r²SCAN+rVV10": [80, 59, 106], "r²SCAN": [79, 61, 103], "PBEsol": [74, 54, 100], "LDA": [76, 65, 105], "HSE06": [80, 59, 102]}, "Hill_bulk_and_shear_moduli_GPa": {"r²SCAN+rVV10": [210, 92], "r²SCAN": [204, 92], "PBEsol": [201, 86], "LDA": [222, 93], "HSE06": [200, 92]}, "gap_eV": {"r²SCAN+rVV10": 4.24, "r²SCAN": 4.3, "PBEsol": 3.81, "LDA": 3.81, "HSE06": 5.41}, "lattice_constants_A": {"r²SCAN+rVV10": [5.251, 5.062, 5.114], "r²SCAN": [5.27, 5.074, 5.13], "PBEsol": [5.247, 5.06, 5.111], "LDA": [5.194, 5.021, 5.067], "HSE06": [5.268, 5.079, 5.131]}, "what_explains_them_in_r²SCAN+rVV10": {"volume_per_cation_site_A3": 33.99, "density_g_per_cm3": 10.116, "by_element": {"Tb": {"coordination": 6.8, "bond_A": 2.306, "bader_charge_e": 2.2, "mean_born_charge_e": 3.98, "shift_against_O_pm_per_MV_per_cm": 1.01, "shift_against_O_pm_per_percent_of_strain": -1.25}, "Hf": {"coordination": 6.5, "bond_A": 2.124, "bader_charge_e": 2.72, "mean_born_charge_e": 5.14, "shift_against_O_pm_per_MV_per_cm": 0.88, "shift_against_O_pm_per_percent_of_strain": -0.61}, "O": {"coordination": 3.3, "bond_A": 2.138, "bader_charge_e": -1.37, "mean_born_charge_e": -2.58}}, "largest_shear_stress_that_the_held_shape_leaves_GPa": 0.8, "anions'_mean_polar_shift_A": 0.244, "vacancies'_and_guest_anions'_sites": [{"what": "anion vacancy", "bonded_sites": ["Hf", "Hf", "Tb"], "nearest_dopant_A": 2.0, "nearest_vacancy_A": 5.8}, {"what": "anion vacancy", "bonded_sites": ["Hf", "Hf", "Hf"], "nearest_dopant_A": 3.5, "nearest_vacancy_A": 5.8}], "effective_polar_frequency_per_cm": 289, "ions'_part_of_the_permittivity_33": {"linear": 20.1, "between fields of ±1 MV/cm": 20.1}, "with_the_ions_clamped": {"e33_C_per_m2": 0.5, "C33_GPa": 431}, "ions'_part_of_e33_C_per_m2": {"linear": -1.28, "between strains of ±0.5%": -1.29}}}, "tetragonal (P4₂/nmc)": {"mean_static_permittivity": {"r²SCAN+rVV10": 34.6, "r²SCAN": 30.4, "PBEsol": 35.6, "LDA": 32.3, "HSE06": 37.6}, "static_permittivity's_principal_values": {"r²SCAN+rVV10": [28.3, 29.9, 45.6], "r²SCAN": [27.8, 28.6, 34.9], "PBEsol": [31.6, 34.2, 41.0], "LDA": [29.3, 31.0, 36.5], "HSE06": [28.2, 31.4, 53.3]}, "mean_optical_permittivity": {"r²SCAN+rVV10": 4.66, "r²SCAN": 4.63, "PBEsol": 5.05, "LDA": 5.08, "HSE06": 4.35}, "gap_eV": {"r²SCAN+rVV10": 4.8, "r²SCAN": 4.77, "PBEsol": 4.28, "LDA": 4.28, "HSE06": 5.93}, "lattice_constants_A": {"r²SCAN+rVV10": [5.11, 5.113, 5.133], "r²SCAN": [5.129, 5.13, 5.149], "PBEsol": [5.106, 5.108, 5.127], "LDA": [5.06, 5.061, 5.078], "HSE06": [5.124, 5.128, 5.146]}, "share_of_Hf_and_Zr_with_eight_bonds_of_those_that_vacancies_allow": {"r²SCAN+rVV10": 0.62, "r²SCAN": 0.33, "PBEsol": 0.67, "LDA": 0.67, "HSE06": 0.43}, "no_value": {"r²SCAN+rVV10": "It's unstable against some strain, so nothing that rests on its stiffness is given."}, "what_explains_them_in_r²SCAN+rVV10": {"volume_per_cation_site_A3": 33.53, "density_g_per_cm3": 10.254, "by_element": {"Tb": {"coordination": 7.8, "bond_A": 2.353, "bader_charge_e": 2.22, "mean_born_charge_e": 4.01, "shift_against_O_pm_per_MV_per_cm": 0.85}, "Hf": {"coordination": 6.6, "bond_A": 2.134, "bader_charge_e": 2.73, "mean_born_charge_e": 5.2, "shift_against_O_pm_per_MV_per_cm": 1.04}, "O": {"coordination": 3.4, "bond_A": 2.153, "bader_charge_e": -1.38, "mean_born_charge_e": -2.61}}, "largest_shear_stress_that_the_held_shape_leaves_GPa": 0.4, "anions'_mean_tetragonal_shift_along_a_b_c_A": [0.09, 0.11, 0.16], "vacancies'_and_guest_anions'_sites": [{"what": "anion vacancy", "bonded_sites": ["Hf", "Hf", "Hf", "Hf"], "nearest_dopant_A": 4.2, "nearest_vacancy_A": 6.3}, {"what": "anion vacancy", "bonded_sites": ["Hf", "Hf", "Hf", "Hf"], "nearest_dopant_A": 4.2, "nearest_vacancy_A": 6.3}], "effective_polar_frequency_per_cm": 222, "ions'_part_of_the_permittivity_33": {"linear": 25.4, "between fields of ±1 MV/cm": 25.4}}}, "monoclinic (P2₁/c)": {"mean_static_permittivity": {"r²SCAN+rVV10": 17.2, "r²SCAN": 17.7, "PBEsol": 18.2, "LDA": 17.3, "HSE06": 17.0}, "static_permittivity's_principal_values": {"r²SCAN+rVV10": [14.8, 17.7, 19.1], "r²SCAN": [15.3, 18.1, 19.7], "PBEsol": [15.7, 18.6, 20.3], "LDA": [14.9, 17.7, 19.3], "HSE06": [14.9, 17.3, 18.8]}, "mean_optical_permittivity": {"r²SCAN+rVV10": 4.48, "r²SCAN": 4.45, "PBEsol": 4.83, "LDA": 4.86, "HSE06": 4.17}, "Hill_bulk_and_shear_moduli_GPa": {"r²SCAN+rVV10": [191, 93]}, "gap_eV": {"r²SCAN+rVV10": 4.2, "r²SCAN": 4.25, "PBEsol": 3.71, "LDA": 3.68, "HSE06": 5.33}, "lattice_constants_A": {"r²SCAN+rVV10": [5.3, 5.145, 5.206], "r²SCAN": [5.327, 5.165, 5.211], "PBEsol": [5.305, 5.15, 5.201], "LDA": [5.251, 5.103, 5.162], "HSE06": [5.333, 5.178, 5.207]}, "what_explains_them_in_r²SCAN+rVV10": {"angles_deg": [90.0, 90.0, 98.9], "volume_per_cation_site_A3": 35.06, "density_g_per_cm3": 9.805, "by_element": {"Tb": {"coordination": 6.6, "bond_A": 2.295, "bader_charge_e": 2.2, "mean_born_charge_e": 3.95, "shift_against_O_pm_per_MV_per_cm": 0.53}, "Hf": {"coordination": 6.5, "bond_A": 2.121, "bader_charge_e": 2.71, "mean_born_charge_e": 5.08, "shift_against_O_pm_per_MV_per_cm": 0.52}, "O": {"coordination": 3.4, "bond_A": 2.134, "bader_charge_e": -1.37, "mean_born_charge_e": -2.55}}, "largest_shear_stress_that_the_held_shape_leaves_GPa": 0.5, "vacancies'_and_guest_anions'_sites": [{"what": "anion vacancy", "bonded_sites": ["Hf", "Hf", "Tb"], "nearest_dopant_A": 2.1, "nearest_vacancy_A": 5.5}, {"what": "anion vacancy", "bonded_sites": ["Hf", "Hf", "Hf"], "nearest_dopant_A": 3.6, "nearest_vacancy_A": 5.5}], "effective_polar_frequency_per_cm": 333, "ions'_part_of_the_permittivity_33": {"linear": 13.2, "between fields of ±1 MV/cm": 13.2}}}}, "changes": {"from": "HfO2, stress-free", "the polar phase's mean static permittivity": {"r²SCAN+rVV10": 1.2, "r²SCAN": 0.8, "PBEsol": 1.3, "LDA": 1.5, "HSE06": 1.0, "methods_agree_on_the_sign": "yes"}, "the polar phase's e33, in C/m²": {"r²SCAN+rVV10": 0.62, "r²SCAN": 0.53, "PBEsol": 0.66, "LDA": 0.62, "HSE06": 0.61, "methods_agree_on_the_sign": "yes"}, "the polar phase's d33 with its plane clamped, in pm/V": {"r²SCAN+rVV10": 1.65, "r²SCAN": 1.31, "PBEsol": 1.93, "LDA": 1.65, "HSE06": 1.51, "methods_agree_on_the_sign": "yes"}, "the tetragonal phase's mean static permittivity": {"r²SCAN+rVV10": -45.0, "r²SCAN": -91.7, "PBEsol": -49.8, "LDA": -23.9, "HSE06": -43.7, "methods_agree_on_the_sign": "yes"}, "the monoclinic phase's mean static permittivity": {"r²SCAN+rVV10": -0.1, "r²SCAN": 0.1, "PBEsol": 0.0, "LDA": -0.2, "HSE06": 0.0, "methods_agree_on_the_sign": "too close to tell"}}, "r²SCAN+rVV10_structure_of_the_polar_phase": {"cell_A": [[10.503, 0.0, 0.0], [0.0, 10.124, 0.0], [0.0, 0.0, 10.229]], "fractional_positions": {"Tb": "0.9856 0.9971 0.0005; 0.7622 0.4840 0.7314; 0.4992 0.4891 0.5000; 0.5133 0.2543 0.2482", "Hf": "0.9836 0.9903 0.5061; 0.0156 0.7564 0.7538; 0.0186 0.7576 0.2488; 0.9805 0.4929 0.9975; 0.9918 0.4943 0.4937; 0.0176 0.2587 0.7512; 0.0204 0.2618 0.2508; 0.7647 0.9897 0.7496; 0.7641 0.9921 0.2606; 0.7399 0.7709 0.0185; 0.7356 0.7571 0.5003; 0.7688 0.4913 0.2481; 0.7343 0.2606 0.9990; 0.7599 0.2529 0.4839; 0.4804 0.9925 0.9990; 0.4764 0.9761 0.4833; 0.4966 0.7664 0.7462; 0.5120 0.7527 0.2424; 0.4823 0.4939 0.0067; 0.5088 0.2613 0.7681; 0.2608 0.9955 0.7497; 0.2611 0.9911 0.2483; 0.2321 0.7571 0.9986; 0.2285 0.7550 0.5030; 0.2690 0.4916 0.7509; 0.2665 0.4906 0.2527; 0.2313 0.2653 0.0061; 0.2383 0.2600 0.5037", "O": "0.8561 0.8495 0.8758; 0.8801 0.8486 0.6279; 0.8657 0.8587 0.3816; 0.8751 0.8539 0.1384; 0.9241 0.5963 0.8229; 0.8236 0.5854 0.5424; 0.9370 0.5905 0.3108; 0.8137 0.5943 0.0645; 0.8717 0.3456 0.8747; 0.8965 0.3534 0.6153; 0.8790 0.3595 0.3681; 0.8845 0.3612 0.1233; 0.9285 0.0903 0.8076; 0.8161 0.0855 0.5777; 0.9218 0.1036 0.3388; 0.8088 0.1054 0.0976; 0.6135 0.8632 0.8747; 0.6219 0.9075 0.6208; 0.6113 0.8730 0.3748; 0.6310 0.9042 0.1283; 0.6080 0.6466 0.6309; 0.6784 0.6517 0.3279; 0.5728 0.6626 0.0682; 0.6106 0.3975 0.8739; 0.6322 0.3240 0.6179; 0.6432 0.3857 0.3709; 0.6366 0.3999 0.1177; 0.6770 0.1493 0.8240; 0.6602 0.1242 0.3690; 0.5645 0.1615 0.0514; 0.3586 0.8615 0.8733; 0.3765 0.8573 0.6207; 0.3626 0.8463 0.3756; 0.3840 0.8565 0.1228; 0.4385 0.5977 0.8319; 0.3258 0.6037 0.5858; 0.4325 0.5886 0.3100; 0.3178 0.5965 0.0741; 0.3663 0.3601 0.8802; 0.3839 0.3513 0.6364; 0.3621 0.3570 0.3802; 0.3735 0.3628 0.1230; 0.4323 0.0856 0.8192; 0.3403 0.0992 0.5737; 0.4246 0.0727 0.3201; 0.3178 0.0927 0.0723; 0.1188 0.8887 0.8679; 0.1326 0.8957 0.6229; 0.1122 0.8956 0.3752; 0.1384 0.8856 0.1278; 0.1809 0.6545 0.8230; 0.0676 0.6589 0.5762; 0.1801 0.6560 0.3292; 0.0635 0.6624 0.0682; 0.1171 0.3952 0.8760; 0.1396 0.3965 0.6254; 0.1213 0.3923 0.3755; 0.1303 0.4045 0.1269; 0.1814 0.1584 0.8287; 0.0767 0.1542 0.5766; 0.1812 0.1567 0.3263; 0.0745 0.1705 0.0827"}}, "notes_on_the_results": {"doubts": ["In every method the tetragonal cell has distorted with the cell's own period, and only 33 to 67% of the Hf and Zr that could have eight bonds keep them. That can halve its permittivity.", "In r²SCAN+rVV10 the tetragonal cell would deform if it were wholly free, so its permittivity is only that of a held cell. The other methods weren't tested for that."]}, "run_times": ["one phase's search with PET-MAD, and its r²SCAN+rVV10 relaxations in our DFT code, 6 runs (94 atoms): 861 to 3,670 s each on 8 vCPUs (AMD EPYC, Intel Xeon).", "r²SCAN+rVV10 relaxations and responses to fields and strains, for 3 phases, in our DFT code (94 atoms): 7,964 s on 16 vCPUs (Intel Xeon).", "the phases relaxed again in r²SCAN, in our DFT code, with steps from PET-MAD (94 atoms): 316 s on 8 vCPUs (Intel Xeon).", "r²SCAN relaxations and responses to fields and strains, for 3 phases, in our DFT code (94 atoms): 2,684 s on 16 vCPUs (Intel Xeon).", "the phases relaxed again in PBEsol, in our DFT code, with steps from PET-MAD (94 atoms): 278 s on 8 vCPUs (Intel Xeon).", "PBEsol relaxations and responses to fields and strains, for 3 phases, in our DFT code (94 atoms): 1,719 s on 16 vCPUs (AMD EPYC).", "the phases relaxed again in LDA, in our DFT code, with steps from PET-MAD (94 atoms): 115 s on 8 vCPUs (AMD EPYC).", "LDA relaxations and responses to fields and strains, for 3 phases, in our DFT code (94 atoms): 1,458 s on 16 vCPUs (Intel Xeon).", "HSE06 relaxations and responses to fields and strains, for 3 phases, in our DFT code (94 atoms): 549 s on one H100."]}